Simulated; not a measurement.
{"material": "amorphous Sc₀.₇Si₀.₃O₁.₄₁N₀.₁₆ on Ge", "family": "amorphous insulators on silicon, germanium and other cubic channels", "design": {"channel": "Ge", "host": "Sc", "guest": "Si", "share": 0.3, "nitrogen": 0.1}, "what": "band alignment of amorphous Sc₀.₇Si₀.₃O₁.₄₁N₀.₁₆ and Ge(001), as the mean of 10 stacks", "method": "A stack is periodic, with two abrupt interfaces on Ge(001), and has no native oxide, interlayer or hydrogen. No fixed charge is added. The insulator has just enough extra anions to take the electrons of the faces' cut bonds. The insulator was melted and quenched between the faces by the learned potential PET-MAD, with every mass set to 25 u, under restraints that keep the channel whole, its back bonds free of anions, the anions apart and the film unpolarised. Then r²SCAN relaxed it for up to about eight steps at one k-point, with the channel's inner planes held, and lined up the two sides by the potentials at their atoms. The insulator's edges are medians over 6 cells of the glass alone, which PET-MAD quenched and r²SCAN relaxed. They are from PBE0 with 1/ε∞ of exact exchange, in one snapshot of PET-MAD's zero-point and 300 K vibrations. The channel's edges are HSE06's at r²SCAN's lattice, with the valence edge raised as spin–orbit coupling raises r²SCAN's. The code is our DFT code, but for the channel's lattice and spin–orbit shift and the glass's ε∞, which are VASP's. VASP is version 6.6.1, in our patched build r9 for the channel, and our patched build r10 for the permittivity. Stacks and cells of the glass are tested by their structures, with limits of our own, and those that fail are left out of the means. A stack fails if no chain of bonds leads through its insulator, if it holds a molecule of N₂, or if it partly crystallised. A cell of the glass fails for either of the last two reasons, and also counts as partly crystallised if neighbouring cations' bond-order vectors q₆ overlap by over 0.5 on average. One with a bond between two anions is also run in r²SCAN on 2×2×2 k-points, and fails unless it has a gap of at least 0.5 eV there. Any that fail several tests are counted under only one. The method's own check against measurements was made without these tests. PET-MAD gives forces in two ways, as the gradient of its energy and by a quicker direct prediction, which needn't agree with it. The glass alone was quenched with the gradient. The stacks, and the glasses in the method's own check against measurements, were quenched with the direct forces. On average, the middles of the stacks' films are 90% as dense as the glass. In 1 of the 10 stacks that count, the film has a bond between two anions. In 3 of the 10 stacks that count, the potential bends inside the channel as if that had lost electrons to the film. The optical permittivity is from r²SCAN in VASP.", "check_against_measurements": {"summary": "This method failed its check, against internal photoemission from one group on 12 channels and photoemission from seven groups on silicon. Between channels, a change in the insulator's conduction edge over the channel's valence edge was 0.68 eV off (root mean square), where 0.5 was allowed and predicting no change gives 0.70. A change of insulator was 0.69 eV off for electrons, against 0.64, and 0.87 for holes, against 0.92. Without silica, both were about twice as far off as predicting no change. Against internal photoemission, the conduction edges of insulators other than silica lay 0.5 eV too low on silicon, on average, and 0.5 eV too high on germanium. Barriers for holes were 0.7 eV too high on average, and Al₂O₃'s and HfO₂'s on silicon 0.9 to 2.3 eV too high. Nine of the alloy channels weren't compared, SiGe among them. The channel's gap, which the barrier for electrons subtracts, is unchecked, as are the density, the permittivity and the bonds.", "properties": {}}, "caveats": ["The potential feels no long-range field, and it sets where the ions near the interface end up, and so the interface's dipole. Melting eight pairs again in r²SCAN moved their mean barriers by up to 0.7 eV, and the standard errors leave that out.", "A stack has a gap if r²SCAN gives it over 0.3 eV at its one k-point. The others are averaged in, and the mean is unsound if they are the majority.", "By our own rule, a cell is partly crystallised if its cations' strongest Bragg peak is over half a perfect crystal's. Glassy ones have 0.15 to 0.4 of it, and some lie between.", "The hybrid's gaps of these glasses can miss those of real films by about 2 eV either way. Silica's is 9.9 eV against a measured 8.9 (Afanas'ev and Stesmans, 2000)."], "percent_of_stacks_with_a_gap": 70.0, "channel_gap_ev": 0.618, "values": {"electron_barrier_ev": null, "hole_barrier_ev": null, "insulator_gap_ev": 5.705, "density_g_cm3": 3.335, "optical_permittivity": 3.757}, "standard_errors_of_sampling": {"electron_barrier_ev": null, "hole_barrier_ev": null, "insulator_gap_ev": 0.179, "density_g_cm3": 0.02, "optical_permittivity": 0.02}, "standard_deviation_between_stacks_ev": null, "with_the_glass_edges_from": {"r2scan": {"electron_barrier_ev": null, "hole_barrier_ev": null}, "hse06": {"electron_barrier_ev": null, "hole_barrier_ev": null}, "dielectric_dependent_pbe0_at_rest": {"electron_barrier_ev": null, "hole_barrier_ev": null}}, "tests_of_the_structures": {"stacks": {"calculated": 10, "passed": 10}, "cells_of_the_glass": {"calculated": 6, "passed": 6}}, "definitions": "The barrier for holes is the channel's valence edge less the insulator's, and that for electrons is the insulator's conduction edge less the channel's. By our own rule, the glass's valence edge passes over one filled level for every 20 anions, which in oxides usually puts it 0.2 to 0.7 eV under the highest, and with nitrogen can put it further. Its conduction edge passes over up to as many empty levels that are spread over fewer than ten atoms.", "notes_on_the_results": {"why_null": "Values of electron_barrier_ev, hole_barrier_ev and standard_deviation_between_stacks_ev that aren't known to be sound are left out."}, "run_times": ["r²SCAN and HSE06 on the channel's crystal in our DFT code (8 atoms): 44 s on 16 vCPUs (Intel Xeon).", "melt and quench of the insulator on the channel with PET-MAD, 10 runs (242 atoms): 646 to 1,311 s each on 16 vCPUs (AMD EPYC, Intel Xeon).", "r²SCAN relaxation of the stack in our DFT code, 10 runs (242 atoms): 276 to 660 s each on 16 vCPUs (Intel Xeon).", "melt, quench and vibrations of the glass with PET-MAD, on its energy's gradient, 6 runs (113 atoms): 3,252 to 3,648 s each on 4 vCPUs (AMD EPYC).", "r²SCAN relaxation of the glass in our DFT code, 6 runs (113 atoms): 219 to 878 s each on 16 vCPUs (AMD EPYC, Intel Xeon).", "levels of the glass in our DFT code, once with HSE06 and twice with dielectric-dependent PBE0, 6 runs (113 atoms): 248 to 478 s each on 16 vCPUs (AMD EPYC, Intel Xeon)."]}